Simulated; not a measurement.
{"formula": "AgPd2S4", "space_group": "Fd-3m", "property": "Bader charges", "method": {"name": "r²SCAN, with Bader's analysis of the density", "program": "our DFT code", "known_error": "In our tests on over 100 crystals, our DFT code's and VASP's mean charges of an element differed by 0.01 e in the median, and by about 0.3 e at most, in perchlorates, where our DFT code's match a calculation with all the electrons."}, "notes": ["A Bader charge is not an oxidation state: in a salt it's usually smaller, and in an alloy it also counts how the atoms share the space.", "Our own script averages the atoms' charges, and gives any maximum of the density on a bond between two like atoms of a non-metal or metalloid to those atoms.", "Electrons between the atoms, as in an electride, count as an atom's unless the density has a maximum there."], "structure": {"origin_choice": 2, "cell": {"a": 10.252}, "sites": [["Ag", "8a", 0.125, 0.125, 0.125], ["Pd", "16d", 0.5, 0.5, 0.5], ["S", "32e", 0.2647, 0.2647, 0.2647]], "relaxed_in": "r²SCAN", "starting_structure": "a calculated one from the Alexandria database"}, "values": {"mean_charges_e": {"Ag": 0.45, "Pd": 0.58, "S": -0.4}, "mean_basin_volumes_Å3": {"Ag": 21.7, "Pd": 14.6, "S": 21.0}}, "ground_state": {"method": "r²SCAN", "program": "our DFT code", "energy_above_hull_meV_per_atom": 67, "magnetic_order": "none"}, "run_times": {"this_property": ["Our DFT code, r²SCAN single point with Bader charges (14 atoms, 7×7×7 k-mesh): 25 s on 4 vCPUs (Intel Xeon)."]}}